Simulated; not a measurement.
{"formula": "SrCuMnSe3", "space_group": "P2_1/m", "property": "Bader charges", "method": {"name": "r²SCAN, with Bader's analysis of the density", "program": "our DFT code", "known_error": "In our tests on over 100 crystals, our DFT code's and VASP's mean charges of an element differed by 0.01 e in the median, and by about 0.3 e at most, in perchlorates, where our DFT code's match a calculation with all the electrons."}, "notes": ["Sites are numbered by element in the order of the structure's list, and are given only where an element's atoms differ by 0.05 e or more.", "A Bader charge is not an oxidation state: in a salt it's usually smaller, and in an alloy it also counts how the atoms share the space.", "Our own script averages the atoms' charges, and gives any maximum of the density on a bond between two like atoms of a non-metal or metalloid to those atoms.", "Electrons between the atoms, as in an electride, count as an atom's unless the density has a maximum there.", "The remaining notes are on the crystal's structure and ground state.", "Without a U, r²SCAN can turn an insulating sulfide or selenide with moments into a metal, as r²SCAN did GaV₄S₈ in our tests, though most such metals had no gap in HSE06 either.", "r²SCAN can give a metal moments that are too large, or that the real one lacks, and can choose the wrong order."], "values": {"mean_charges_e": {"Sr": 1.51, "Cu": 0.34, "Mn": 1.22, "Se": -1.02}, "charges_of_unlike_sites_e": {"Se1": -1.11, "Se2": -1.05, "Se3": -0.91}, "mean_basin_volumes_Å3": {"Sr": 19.2, "Cu": 13.1, "Mn": 11.7, "Se": 30.7}}, "structure": {"cell": {"a": 8.114, "b": 3.979, "c": 8.784, "beta": 106.17}, "sites": [["Sr", "2e", 0.1993, 0.25, 0.243], ["Cu", "2e", 0.0773, 0.25, 0.5842], ["Mn", "2e", 0.6746, 0.25, 0.1519], ["Se", "2e", 0.1091, 0.25, 0.8681], ["Se", "2e", 0.551, 0.25, 0.8512], ["Se", "2e", 0.7608, 0.25, 0.4588]], "relaxed_in": "r²SCAN", "starting_structure": "a calculated one from the Alexandria database"}, "ground_state": {"method": "r²SCAN", "program": "our DFT code", "energy_above_hull_meV_per_atom": 64, "magnetic_order": "ferromagnetic"}, "run_times": {"this_property": ["Our DFT code, r²SCAN single point with Bader charges (12 atoms, 360 k-points, spin-polarised): 76 s on 16 vCPUs (AMD EPYC)."]}}